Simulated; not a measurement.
{"formula": "Bi6MoO12", "space_group": "R-3", "property": "relaxed structure and formation energy", "method": {"name": "r²SCAN", "program": "dft", "known_error": "On oxides and halides in our tests, it missed measured formation enthalpies by 0.07 eV per atom and volumes by 1% on average. Its competing phases and elements may have used any of our builds. Put on one zero, their energies agreed within 0.13 meV per atom in nine of ten, but about one magnetic run in fifty ended in another state."}, "notes": ["A learned potential took the relaxation's first steps, and DFT finished it. No distortion of lower symmetry was looked for, except any that an order of spins or orbitals brings, so the crystal may be unstable against one.", "The values with spin–orbit coupling rest on a further run, with no atom moved. All the others leave it out. In our tests on four compounds of Pb, formation energies lay 0.12 eV per atom below measured enthalpies on average without the coupling, and 0.03 below with it.", "The hull is built from a list of measured and predicted phases of these elements, in the same method. Most of those were relaxed by a learned potential and then loosely by DFT, which in a few left the potential's cell as it was.", "In our tests the cohesive energies of 22 transition metals missed by 0.4 eV per atom on average, and a compound carries its elements' errors in proportion.", "Without spin–orbit coupling, which lowers free atoms of Tl, Pb, Bi and Po, the cohesive energy is too high.", "A label such as O1 counts that element's sites, in the structure's order.", "The formation energy is relative to rhombohedral Bi, bcc Mo and O₂ molecules.", "Our list of phases has no other structure of this formula, so none was compared.", "With spin–orbit coupling a gap in r²SCAN is usually too narrow, so it needn't be nearer the real one than the gap without."], "values": {"formation_energy_eV_per_atom": -1.476, "energy_above_hull_meV_per_atom": 31, "cohesive_energy_eV_per_atom": 4.29, "band_gap_eV": 2.02, "gap_is_direct": false, "least_direct_gap_eV": 2.3, "density_g_per_cm3": 8.75, "volume_Å3_per_atom": 15.39, "magnetic_order": "none", "formation_energy_with_spin_orbit_eV_per_atom": -1.331, "band_gap_with_spin_orbit_eV": 1.81, "least_direct_gap_with_spin_orbit_eV": 2.17, "dimensions_of_bonding": 3, "is_polar": false, "nearest_neighbours_Å": {"Mo–O": 1.93, "Bi–O": 2.16}, "neighbours": {"Bi": "7 O (3 at 2.16 to 2.20 and 4 at 2.59 to 2.91 Å)", "Mo": "6 O at 1.93 Å [MoO₆ octahedron]", "O1": "1 Mo at 1.93 Å and 3 Bi (1 at 2.20, 1 at 2.86 and 1 at 2.91 Å)", "O2": "4 Bi (2 at 2.16, 1 at 2.59 and 1 at 2.68 Å, the nearest two 132° apart)"}, "shortest_distances_of_other_pairs_Å": {"Bi–Bi": 3.76, "Bi–Mo": 3.91}, "lowest_mixture_of_other_formulas": [{"formula": "Bi14MoO24", "space_group": "P1", "share_of_atoms": 0.513, "formation_energy_eV_per_atom": -1.393, "structure_is_from": "the Materials Project"}, {"formula": "Bi10Mo3O24", "space_group": "C2", "share_of_atoms": 0.487, "formation_energy_eV_per_atom": -1.628, "structure_is_from": "the Materials Project"}], "energy_above_that_mixture_meV_per_atom": 31}, "structure": {"cell": {"a": 10.407, "c": 9.354}, "sites": [["Bi", "18f", 0.0472, 0.2387, 0.6599], ["Mo", "3a", 0, 0, 0], ["O", "18f", 0.0412, 0.1694, 0.8837], ["O", "18f", 0.0397, 0.2001, 0.3861]], "relaxed_in": "r²SCAN", "before_relaxation": {"source": "a calculated one from the Alexandria database", "space_group": "R-3", "cell": {"a": 10.404, "c": 9.485}, "sites": [["Bi", "18f", 0.0455, 0.2443, 0.6558], ["Mo", "3a", 0, 0, 0], ["O", "18f", 0.0376, 0.1721, 0.8846], ["O", "18f", 0.0393, 0.2079, 0.3913]]}}, "notes_on_the_results": {"notes": ["Through its 7 O, Bi shares edges with 8 Bi and 1 Mo, and corners with 2 Bi and 1 Mo. Through its 6 O, Mo shares edges with 6 Bi, and corners with 6 Bi.", "The relaxed crystal is itself among the listed phases, one from Alexandria.", "No moments survive from a start with parallel spins.", "The band gap is indirect, from the zone-boundary point k = (0, 1, 0.5) to the zone-boundary point k = (0.5, 0, 0.5). The least direct gap lies at the zone-boundary point k = (0.5, 0, 0.5). Here k is in the reciprocal axes of the conventional cell.", "Without spin–orbit coupling, a wide gap in r²SCAN of an oxide of Bi is typically within about 10% of the measured edge of absorption."]}, "run_times": {"relaxation_and_ground_state": ["The learned potential PET-MAD, first guess at the structure, which DFT may not use (19 atoms): 12 s on 4 vCPUs (Intel Xeon).", "r²SCAN single point, 2 runs (19 atoms): 7 s (3×3×3 k-mesh) and 18 s (54 k-points, spin-polarised) on 4 vCPUs (Intel Xeon).", "r²SCAN relaxation (19 atoms, 54 k-points, 7 steps): 17 s on 4 vCPUs (AMD EPYC 9R45).", "r²SCAN relaxation (19 atoms, 144 k-points, 2 steps): 3 s on one H100 GPU.", "r²SCAN single point with band energies, 3 runs (19 atoms, 54 k-points): from 13 s (bands at 15 k-points) to 21 s (bands at 40 k-points) on 4 vCPUs (Intel Xeon 6975P-C), summing to 54 s.", "r²SCAN+SOC single point with band energies (19 atoms, 3×3×3 k-mesh, bands at 10 k-points): 24 s on 4 vCPUs (Intel Xeon 6975P-C).", "r²SCAN+SOC single point with band energies (19 atoms, 3×3×3 k-mesh, with a search for the band edges over many further k-points): 12 s on 16 vCPUs (Intel Xeon).", "Together these used 12 vCPU-minutes and 3 s of an H100."]}}